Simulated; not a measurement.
{"series": "AlCl2* + CuCl* → AlCl3* + Cu*, on the clean faces of conductors", "what_changes": "the face", "about": "These values are gathered from the members' own records, and the series may have further members that aren't given here. A pair of members is compared in the methods that have both. The methods disagree on it if two put it in opposite orders, each by more than any stated margin, and it's otherwise too close to tell if one is within that margin. Signs are counted likewise. A percentage is null where the mean size is within the margin. Agreement between methods doesn't show that they're right.", "quantities": [{"quantity": "the reaction's energy, in eV", "methods_and_checks": ["Plane-wave PAW DFT. rev-vdW-DF2 made the structures and vibrations, from starts that learned potentials proposed, and r²SCAN+rVV10, optB88-vdW and RPBE are single points on those structures. optB88-vdW is close kin to rev-vdW-DF2, so their agreement shows little, and RPBE has no dispersion, so it binds large fragments too weakly. A star marks what is adsorbed. Each fragment is alone in its cell on a clean face, where a film that grows is crowded and rough. Energies are electronic, with no zero-point energy unless they say so. Against 9 binding energies of H, O and small molecules on Ru, Rh and Ir, derived from measurements, the mean absolute error was 0.33 eV (29% of the mean size) in rev-vdW-DF2, 0.49 (43%) in r²SCAN+rVV10, 0.33 (29%) in optB88-vdW and 0.29 (25%) in RPBE. In rev-vdW-DF2, all of them were too strong. RPBE's error is mostly that of NH₃ and two alkanes, which it binds too weakly or not at all. In rev-vdW-DF2, 7 differences between them of over 0.2 eV (0.61 on average) were 25% off, and 100% had the right sign. So rev-vdW-DF2 missed our pass mark (0.2 eV and 25%, with differences under 50% off and 85% right in sign). Trends between faces are barely tested. No measured case had a halogen, a precursor or a large ligand, or was on Mo or a compound. In all 26 whole reactions that were checked against tabulated enthalpies (of metal halides, carbonyls and RuO₄), all four methods put the way from the gaseous precursor to the film too far uphill, by a mean 1.6 to 1.9 eV a molecule (47% to 57% of the mean size). Their spread doesn't show this error, and how it's shared among the steps is unknown."], "members": [{"member": "η₂-CuAl(001)", "rev-vdW-DF2": 0.07, "r²SCAN+rVV10": 0.16, "optB88-vdW": 0.02, "RPBE": -0.09}, {"member": "θ-CuAl₂(001)", "note": "Cu* moves distant atoms of the slab by up to 0.63 Å, so its energy may include a change of the face itself.", "rev-vdW-DF2": -0.06, "r²SCAN+rVV10": -0.13, "optB88-vdW": -0.07, "RPBE": 0.05}, {"member": "θ-CuAl₂(101)", "rev-vdW-DF2": -0.18, "r²SCAN+rVV10": -0.2, "optB88-vdW": -0.23, "RPBE": -0.21}], "agreement": {"margin": 0.05, "all methods but RPBE": {"on_each_member's_sign": {"agree": 2, "disagree": 0, "too_close_to_tell": 1}, "on_each_pair's_order": {"agree": 3, "disagree": 0}}, "all methods": {"on_each_member's_sign": {"agree": 1, "disagree": 1, "too_close_to_tell": 1}, "on_each_pair's_order": {"agree": 2, "disagree": 1}}, "r²SCAN+rVV10 against rev-vdW-DF2": {"on_each_member's_sign": {"agree": 3, "disagree": 0}, "on_each_pair's_order": {"agree": 3, "disagree": 0}, "mean_difference": 0.0, "mean_absolute_difference_as_percent_of_the_mean_size": 58.1, "mean_absolute_difference_in_changes_between_members_as_percent_of_their_mean_size": 64.0}, "optB88-vdW against rev-vdW-DF2": {"on_each_member's_sign": {"agree": 2, "disagree": 0, "too_close_to_tell": 1}, "on_each_pair's_order": {"agree": 3, "disagree": 0}, "mean_difference": -0.0367, "mean_absolute_difference_as_percent_of_the_mean_size": 35.5, "mean_absolute_difference_in_changes_between_members_as_percent_of_their_mean_size": 16.0}, "RPBE against rev-vdW-DF2": {"on_each_member's_sign": {"agree": 1, "disagree": 1, "too_close_to_tell": 1}, "on_each_pair's_order": {"agree": 2, "disagree": 1}, "mean_difference": -0.0267, "mean_absolute_difference_as_percent_of_the_mean_size": 96.8, "mean_absolute_difference_in_changes_between_members_as_percent_of_their_mean_size": 108.0}}}, {"quantity": "the barrier, as the rise from the reactants to the highest of them, the top and the products, in eV", "methods_and_checks": ["Plane-wave PAW DFT. rev-vdW-DF2 made the structures and vibrations, from starts that learned potentials proposed, and r²SCAN+rVV10, optB88-vdW and RPBE are single points on those structures. optB88-vdW is close kin to rev-vdW-DF2, so their agreement shows little, and RPBE has no dispersion, so it binds large fragments too weakly. A star marks what is adsorbed. Each fragment is alone in its cell on a clean face, where a film that grows is crowded and rough. Energies are electronic, with no zero-point energy unless they say so. Against 15 barriers of small molecules on Ru, Rh, Ir and NiAl, derived from measurements (three are those of functionals that match molecular beams, one of them RPBE), the mean absolute error was 0.41 eV (46% of the mean size) in rev-vdW-DF2, 0.50 (55%) in r²SCAN+rVV10, 0.35 (39%) in optB88-vdW and 0.16 (18%) in RPBE. On average rev-vdW-DF2 put the 7 from the gas 0.56 eV (77%) too low, the 5 splittings on the surface 0.29 eV (31%) too low and the 3 recombinations 0.28 eV (22%) too high. In rev-vdW-DF2, 29 differences between them of over 0.2 eV (0.87 on average) were 58% off, and 86% had the right sign. So rev-vdW-DF2 missed our pass mark (0.2 eV and 25%, with differences under 50% off and 85% right in sign). RPBE met it. Trends between faces are barely tested. No measured case had a halogen, a precursor or a large ligand, or was on Mo or a silicide. In all 26 whole reactions that were checked against tabulated enthalpies (of metal halides, carbonyls and RuO₄), all four methods put the way from the gaseous precursor to the film too far uphill, by a mean 1.6 to 1.9 eV a molecule (47% to 57% of the mean size). Their spread doesn't show this error, and how it's shared among the steps is unknown."], "members": [{"member": "η₂-CuAl(001)", "rev-vdW-DF2": 0.26, "r²SCAN+rVV10": 0.35, "optB88-vdW": 0.19, "RPBE": 0.13}, {"member": "θ-CuAl₂(001)", "note": "Cu* moves distant atoms of the slab by up to 0.63 Å, so its energy may include a change of the face itself. The minimum just after the top lies 0.21 eV below the products apart, so the way back from there is that much higher.", "rev-vdW-DF2": 0.37, "r²SCAN+rVV10": 0.36, "optB88-vdW": 0.45, "RPBE": 0.46}, {"member": "θ-CuAl₂(101)", "note": "On the lowest proposed path DFT couldn't converge this step's saddle, so the barrier is only an estimate, which may be too high or too low.", "rev-vdW-DF2": 0.43, "r²SCAN+rVV10": 0.44, "optB88-vdW": 0.43, "RPBE": 0.54}], "agreement": {"margin": 0.05, "all methods but RPBE": {"on_each_member's_sign": {"agree": 3, "disagree": 0}, "on_each_pair's_order": {"agree": 1, "disagree": 0, "too_close_to_tell": 2}}, "all methods": {"on_each_member's_sign": {"agree": 3, "disagree": 0}, "on_each_pair's_order": {"agree": 1, "disagree": 0, "too_close_to_tell": 2}}, "r²SCAN+rVV10 against rev-vdW-DF2": {"on_each_member's_sign": {"agree": 3, "disagree": 0}, "on_each_pair's_order": {"agree": 2, "disagree": 0, "too_close_to_tell": 1}, "mean_difference": 0.03, "mean_absolute_difference_as_percent_of_the_mean_size": 10.4, "mean_absolute_difference_in_changes_between_members_as_percent_of_their_mean_size": 58.8}, "optB88-vdW against rev-vdW-DF2": {"on_each_member's_sign": {"agree": 3, "disagree": 0}, "on_each_pair's_order": {"agree": 2, "disagree": 0, "too_close_to_tell": 1}, "mean_difference": 0.00333, "mean_absolute_difference_as_percent_of_the_mean_size": 14.2, "mean_absolute_difference_in_changes_between_members_as_percent_of_their_mean_size": 88.2}, "RPBE against rev-vdW-DF2": {"on_each_member's_sign": {"agree": 3, "disagree": 0}, "on_each_pair's_order": {"agree": 3, "disagree": 0}, "mean_difference": 0.0233, "mean_absolute_difference_as_percent_of_the_mean_size": 31.1, "mean_absolute_difference_in_changes_between_members_as_percent_of_their_mean_size": 141.2}}}]}